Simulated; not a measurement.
{"formula": "Ca2Ru2O7", "space_group": "Fd-3m", "property": "magnetic ground state among collinear orders", "method": {"name": "r²SCAN", "program": "dft", "known_error": "On insulators without a U in our tests, it told rightly whether a magnet has a net moment or is an antiferromagnet in 124 of 135, missed measured ordered moments by 0.4 μB on average, and gave an order to 9 of 22 that really have none."}, "notes": ["The moments are spins alone, and a site's is that within a sphere whose radius is about 0.4 of its atom's shortest bond. That holds only a third to three quarters of a 4d or 5d ion's spin.", "A label such as O2 counts that element's sites, in the structure's order.", "A real form can lie above another if it is made at high pressure or temperature. DFT can also misrank two forms, as r²SCAN puts rutile above anatase, and hcp Co above bcc."], "caution": "Some of these results are doubtful; see the notes after them.", "values": {"magnetic_order": "antiferromagnetic", "kind_of_order_is_decided_in_this_method": true, "net_moment_μB_per_formula_unit": 0.0, "site_moments_μB": {"Ru": [1.37, -1.37], "O2": [0.16, -0.16, 0.0]}, "list_of_orders": [{"order": "the ground state's order (spins opposed in 2/3 of the Ru–Ru pairs at 3.61 Å and 1/3 at 6.26 Å)", "energy_meV_per_magnetic_atom": -106}, {"order": "spins opposed in 2/3 of the Ru–Ru pairs at 3.61 Å and 2/3 at 6.26 Å", "energy_meV_per_magnetic_atom": -99}, {"order": "spins opposed in half of the Ru–Ru pairs at 3.61 Å and half at 6.26 Å", "energy_meV_per_magnetic_atom": -77}, {"order": "spins opposed in 1/3 of the Ru–Ru pairs at 3.61 Å and 2/3 at 6.26 Å", "energy_meV_per_magnetic_atom": -61}, {"order": "parallel spins", "energy_meV_per_magnetic_atom": 0}]}, "structure": {"origin_choice": 2, "cell": {"a": 10.196}, "sites": [["Ca", "16c", 0, 0, 0], ["Ru", "16d", 0.5, 0.5, 0.5], ["O", "8a", 0.125, 0.125, 0.125], ["O", "48f", 0.4311, 0.125, 0.125]], "relaxed_in": "r²SCAN", "starting_structure": "a calculated one from the Materials Project"}, "measured": ["Measurements find no magnetic order, down to 2 K, from the magnetic susceptibility, on unoriented single crystals (with spins that freeze as a glass below 23 K; Munenaka and Sato, arXiv:cond-mat/0608593, 2006)."], "ground_state": {"method": "r²SCAN", "program": "dft", "energy_above_hull_meV_per_atom": 9}, "notes_on_the_results": {"notes": ["By their coarse meshes of k-points, the list's energies can be several meV off.", "The crystal lies 9 meV per atom above another structure of this formula, one built by analogy with a form of Ca₂Os₂O₇, in space group Ima2.", "Spins are opposed in 2/3 of the Ru–Ru pairs at 3.60 Å.", "This is the lowest state found from six collinear starts. The list's distances and energies, per Ru, are from rougher runs with fewer k-points, on the structure relaxed from parallel spins. With the two compared states relaxed and with the full k-points, this state lies 134 meV per Ru below parallel spins. The list leaves out the state without moments, which lies at +257.", "In its magnetic order, a distortion shifts atoms by up to 0.05 Å, which is averaged out in the structure that is given. Before that averaging, Ru has 6 O (2 at 1.92, 2 at 1.93 and 2 at 1.96 Å).", "Without a U, the gap in r²SCAN of a compound with moments on an open d shell can be several times too narrow.", "The ground state leaves out spin–orbit coupling, which is strong on Ru, and can change or remove the moments, and with them the order and any gap."]}}